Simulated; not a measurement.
{"material": "amorphous Zr₁O₁.₄₅N₀.₃₆ on 4H-SiC", "family": "amorphous insulators on GaN and silicon carbide", "design": {"channel": "4H-SiC", "host": "Zr", "guest": null, "share": 0.5, "nitrogen": 0.2}, "what": "one periodic stack of amorphous Zr₁O₁.₄₅N₀.₃₆ and 4H-SiC(0001), with two interfaces", "formula": "Zr34C120H24N14O59Si120", "method": "Quenched from the melt with the learned potential PET-MAD, and partly relaxed in r²SCAN with the channel's inner planes held. The barriers use this stack's line-up, HSE06 edges for the channel, and dielectric-dependent PBE0 edges for the vibrating glass. The channel is two mirrored halves, whose backs are capped with hydrogen and face each other across a gap.", "check_against_measurements": {"summary": "Barriers for holes were compared with 18 photoemission values from three groups, mostly of simple oxides on GaN. A change of insulator within one group's values was 0.63 eV off, against 1.03 eV for predicting no change, but among the metal oxides alone it was hardly better than predicting no change. Barriers for electrons failed the same check (1.6 eV off, no better than no change), and oxynitrides, the interface's own dipole and the other properties are unchecked.", "properties": {"barrier for holes": {"bar": "missed, with an error in a change of 0.63 eV, where 0.5 was allowed and predicting no change gives 1.03", "least_change_taken_as_resolved": "0.65 eV"}}, "failed": {"barrier for electrons": "an error in a change of 1.63 eV, against a bar of 0.50 and 1.60 for predicting no change"}}, "known_limit": "Against 12 measured cases on GaN and SiC, ten of this method's conduction edges were within about 0.8 eV, as often high as low. MgO's was about 3 eV too low, and that of an oxide of Al and Ti 1.5 eV too high. So a change in the barrier for electrons between insulators was no better than predicting none.", "caveats": ["By our own rule, a cell is partly crystallised if its cations' strongest Bragg peak is over half a perfect crystal's. Glassy ones have 0.15 to 0.4 of it, and some lie between.", "The hybrid's gaps of these glasses can miss those of real films by about 2 eV either way. Silica's is 9.9 eV against a measured 8.9 (Afanas'ev and Stesmans, 2000), and MgO's barriers on GaN are 2.3 eV for holes and 0.1 for electrons, against a measured 1.2 and 2.8 (Supardan and colleagues, 2019)."], "quench_ps": 13.8, "partly_crystallised": false, "strongest_bragg_peak_of_the_cations": 0.325, "barriers_ev": {"electrons": -0.519, "holes": 1.519}, "r2scan_gap_at_one_k_point_ev": 2.204, "largest_force_left_ev_angstrom": 0.091, "structure_from_learned_potential": {"lattice_angstrom": [[9.228, 5.328, 0.0], [-9.228, 5.328, 0.0], [0.0, 0.0, 44.367]], "sites_fractional": [["Si", 0.0031, 0.5071, 0.618], ["Si", 0.1704, 0.8415, 0.6196], ["Si", 0.9979, 0.0053, 0.6175], ["Si", 0.1661, 0.341, 0.6184], ["Si", 0.3372, 0.6764, 0.6193], ["Si", 0.3336, 0.1718, 0.6178], ["Si", 0.5015, 0.5025, 0.6192], ["Si", 0.6698, 0.8398, 0.6166], ["Si", 0.5015, 0.0053, 0.6182], ["Si", 0.6689, 0.3375, 0.6178], ["Si", 0.8371, 0.6717, 0.6194], ["Si", 0.8346, 0.1716, 0.6174], ["C", 0.1698, 0.6742, 0.6043], ["C", 0.3346, 0.0053, 0.604], ["C", 0.1658, 0.1727, 0.6044], ["C", 0.335, 0.5057, 0.6049], ["C", 0.502, 0.839, 0.6035], ["C", 0.5012, 0.337, 0.6038], ["C", 0.6692, 0.6696, 0.6044], ["C", 0.8347, 0.0055, 0.6028], ["C", 0.6679, 0.1707, 0.6039], ["C", 0.8358, 0.5056, 0.6042], ["C", 0.0016, 0.8384, 0.6048], ["C", 0.0013, 0.3393, 0.6036], ["Si", 0.1674, 0.6683, 0.5615], ["Si", 0.3334, 0.0006, 0.5613], ["Si", 0.1664, 0.1679, 0.5612], ["Si", 0.3335, 0.501, 0.5616], ["Si", 0.4998, 0.834, 0.5611], ["Si", 0.5001, 0.3339, 0.5612], ["Si", 0.6671, 0.6666, 0.5614], ["Si", 0.8336, 0.0008, 0.5606], ["Si", 0.6665, 0.1671, 0.5612], ["Si", 0.8338, 0.5013, 0.5613], ["Si", 0.0001, 0.8338, 0.5615], ["Si", 0.0005, 0.3345, 0.561], ["C", 0.1667, 0.5, 0.5469], ["C", 0.3333, 0.8333, 0.5469], ["C", 0.1667, 1.0, 0.5469], ["C", 0.3333, 0.3333, 0.5469], ["C", 0.5, 0.6667, 0.5469], ["C", 0.5, 0.1667, 0.5469], ["C", 0.6667, 0.5, 0.5469], ["C", 0.8333, 0.8333, 0.5469], ["C", 0.6667, 1.0, 0.5469], ["C", 0.8333, 0.3333, 0.5469], ["C", 0.0, 0.6667, 0.5469], ["C", 0.0, 0.1667, 0.5469], ["Si", 0.1667, 0.5, 0.5042], ["Si", 0.3333, 0.8333, 0.5042], ["Si", 0.1667, 1.0, 0.5042], ["Si", 0.3333, 0.3333, 0.5042], ["Si", 0.5, 0.6667, 0.5042], ["Si", 0.5, 0.1667, 0.5042], ["Si", 0.6667, 0.5, 0.5042], ["Si", 0.8333, 0.8333, 0.5042], ["Si", 0.6667, 1.0, 0.5042], ["Si", 0.8333, 0.3333, 0.5042], ["Si", 0.0, 0.6667, 0.5042], ["Si", 0.0, 0.1667, 0.5042], ["C", 0.1667, 0.6667, 0.49], ["C", 0.3333, 0.0, 0.49], ["C", 0.1667, 0.1667, 0.49], ["C", 0.3333, 0.5, 0.49], ["C", 0.5, 0.8333, 0.49], ["C", 0.5, 0.3333, 0.49], ["C", 0.6667, 0.6667, 0.49], ["C", 0.8333, 0.0, 0.49], ["C", 0.6667, 0.1667, 0.49], ["C", 0.8333, 0.5, 0.49], ["C", 0.0, 0.8333, 0.49], ["C", 0.0, 0.3333, 0.49], ["Si", 0.1667, 0.6667, 0.4474], ["Si", 0.3333, 0.0, 0.4474], ["Si", 0.1667, 0.1667, 0.4474], ["Si", 0.3333, 0.5, 0.4474], ["Si", 0.5, 0.8333, 0.4474], ["Si", 0.5, 0.3333, 0.4474], ["Si", 0.6667, 0.6667, 0.4474], ["Si", 0.8333, 0.0, 0.4474], ["Si", 0.6667, 0.1667, 0.4474], ["Si", 0.8333, 0.5, 0.4474], ["Si", 0.0, 0.8333, 0.4474], ["Si", 0.0, 0.3333, 0.4474], ["C", 1.0, 0.5, 0.4334], ["C", 0.1667, 0.8333, 0.4334], ["C", 0.0, 0.0, 0.4334], ["C", 0.1667, 0.3333, 0.4334], ["C", 0.3333, 0.6667, 0.4334], ["C", 0.3333, 0.1667, 0.4334], ["C", 0.5, 0.5, 0.4334], ["C", 0.6667, 0.8333, 0.4334], ["C", 0.5, 1.0, 0.4334], ["C", 0.6667, 0.3333, 0.4334], ["C", 0.8333, 0.6667, 0.4334], ["C", 0.8333, 0.1667, 0.4334], ["Si", 1.0, 0.5, 0.3907], ["Si", 0.1667, 0.8333, 0.3907], ["Si", 0.0, 0.0, 0.3907], ["Si", 0.1667, 0.3333, 0.3907], ["Si", 0.3333, 0.6667, 0.3907], ["Si", 0.3333, 0.1667, 0.3907], ["Si", 0.5, 0.5, 0.3907], ["Si", 0.6667, 0.8333, 0.3907], ["Si", 0.5, 1.0, 0.3907], ["Si", 0.6667, 0.3333, 0.3907], ["Si", 0.8333, 0.6667, 0.3907], ["Si", 0.8333, 0.1667, 0.3907], ["C", 0.1667, 0.6667, 0.3765], ["C", 0.3333, 0.0, 0.3765], ["C", 0.1667, 0.1667, 0.3765], ["C", 0.3333, 0.5, 0.3765], ["C", 0.5, 0.8333, 0.3765], ["C", 0.5, 0.3333, 0.3765], ["C", 0.6667, 0.6667, 0.3765], ["C", 0.8333, 0.0, 0.3765], ["C", 0.6667, 0.1667, 0.3765], ["C", 0.8333, 0.5, 0.3765], ["C", 0.0, 0.8333, 0.3765], ["C", 0.0, 0.3333, 0.3765], ["H", 0.1667, 0.6667, 0.3523], ["H", 0.3333, 0.0, 0.3523], ["H", 0.1667, 0.1667, 0.3523], ["H", 0.3333, 0.5, 0.3523], ["H", 0.5, 0.8333, 0.3523], ["H", 0.5, 0.3333, 0.3523], ["H", 0.6667, 0.6667, 0.3523], ["H", 0.8333, 0.0, 0.3523], ["H", 0.6667, 0.1667, 0.3523], ["H", 0.8333, 0.5, 0.3523], ["H", 0.0, 0.8333, 0.3523], ["H", 0.0, 0.3333, 0.3523], ["Si", 0.9988, 0.4979, 0.9998], ["Si", 0.1658, 0.8334, 0.9993], ["Si", 0.9977, 0.9951, 0.0], ["Si", 0.1632, 0.3308, 0.9994], ["Si", 0.334, 0.67, 0.9976], ["Si", 0.332, 0.164, 0.9994], ["Si", 0.4923, 0.4934, 0.9983], ["Si", 0.6665, 0.8361, 0.9988], ["Si", 0.4995, 0.0, 0.9991], ["Si", 0.6666, 0.3314, 0.9999], ["Si", 0.8354, 0.6656, 0.9996], ["Si", 0.8329, 0.1668, 0.0003], ["C", 0.1661, 0.6662, 0.0128], ["C", 0.3325, 0.9984, 0.0138], ["C", 0.1648, 0.1642, 0.0132], ["C", 0.3302, 0.4998, 0.0133], ["C", 0.4998, 0.8337, 0.0134], ["C", 0.4993, 0.3314, 0.0135], ["C", 0.6643, 0.6649, 0.0122], ["C", 0.8334, 0.0001, 0.0137], ["C", 0.6664, 0.1658, 0.0141], ["C", 0.8323, 0.498, 0.0139], ["C", 0.9997, 0.8318, 0.0145], ["C", 0.9986, 0.332, 0.0143], ["Si", 0.1669, 0.6667, 0.0561], ["Si", 0.3332, 0.9996, 0.0564], ["Si", 0.1664, 0.1663, 0.0563], ["Si", 0.333, 0.5004, 0.0561], ["Si", 0.4998, 0.833, 0.0562], ["Si", 0.5, 0.3332, 0.0564], ["Si", 0.6659, 0.6663, 0.0558], ["Si", 0.8331, 0.9998, 0.0566], ["Si", 0.6665, 0.1664, 0.0567], ["Si", 0.833, 0.4996, 0.0566], ["Si", 0.0, 0.8331, 0.0568], ["Si", 0.9999, 0.3332, 0.0567], ["C", 0.1667, 0.5, 0.0708], ["C", 0.3333, 0.8333, 0.0708], ["C", 0.1667, 1.0, 0.0708], ["C", 0.3333, 0.3333, 0.0708], ["C", 0.5, 0.6667, 0.0708], ["C", 0.5, 0.1667, 0.0708], ["C", 0.6667, 0.5, 0.0708], ["C", 0.8333, 0.8333, 0.0708], ["C", 0.6667, 1.0, 0.0708], ["C", 0.8333, 0.3333, 0.0708], ["C", 0.0, 0.6667, 0.0708], ["C", 0.0, 0.1667, 0.0708], ["Si", 0.1667, 0.5, 0.1135], ["Si", 0.3333, 0.8333, 0.1135], ["Si", 0.1667, 1.0, 0.1135], ["Si", 0.3333, 0.3333, 0.1135], ["Si", 0.5, 0.6667, 0.1135], ["Si", 0.5, 0.1667, 0.1135], ["Si", 0.6667, 0.5, 0.1135], ["Si", 0.8333, 0.8333, 0.1135], ["Si", 0.6667, 1.0, 0.1135], ["Si", 0.8333, 0.3333, 0.1135], ["Si", 0.0, 0.6667, 0.1135], ["Si", 0.0, 0.1667, 0.1135], ["C", 0.1667, 0.6667, 0.1277], ["C", 0.3333, 0.0, 0.1277], ["C", 0.1667, 0.1667, 0.1277], ["C", 0.3333, 0.5, 0.1277], ["C", 0.5, 0.8333, 0.1277], ["C", 0.5, 0.3333, 0.1277], ["C", 0.6667, 0.6667, 0.1277], ["C", 0.8333, 0.0, 0.1277], ["C", 0.6667, 0.1667, 0.1277], ["C", 0.8333, 0.5, 0.1277], ["C", 0.0, 0.8333, 0.1277], ["C", 0.0, 0.3333, 0.1277], ["Si", 0.1667, 0.6667, 0.1703], ["Si", 0.3333, 0.0, 0.1703], ["Si", 0.1667, 0.1667, 0.1703], ["Si", 0.3333, 0.5, 0.1703], ["Si", 0.5, 0.8333, 0.1703], ["Si", 0.5, 0.3333, 0.1703], ["Si", 0.6667, 0.6667, 0.1703], ["Si", 0.8333, 0.0, 0.1703], ["Si", 0.6667, 0.1667, 0.1703], ["Si", 0.8333, 0.5, 0.1703], ["Si", 0.0, 0.8333, 0.1703], ["Si", 0.0, 0.3333, 0.1703], ["C", 1.0, 0.5, 0.1843], ["C", 0.1667, 0.8333, 0.1843], ["C", 0.0, 0.0, 0.1843], ["C", 0.1667, 0.3333, 0.1843], ["C", 0.3333, 0.6667, 0.1843], ["C", 0.3333, 0.1667, 0.1843], ["C", 0.5, 0.5, 0.1843], ["C", 0.6667, 0.8333, 0.1843], ["C", 0.5, 1.0, 0.1843], ["C", 0.6667, 0.3333, 0.1843], ["C", 0.8333, 0.6667, 0.1843], ["C", 0.8333, 0.1667, 0.1843], ["Si", 1.0, 0.5, 0.227], ["Si", 0.1667, 0.8333, 0.227], ["Si", 0.0, 0.0, 0.227], ["Si", 0.1667, 0.3333, 0.227], ["Si", 0.3333, 0.6667, 0.227], ["Si", 0.3333, 0.1667, 0.227], ["Si", 0.5, 0.5, 0.227], ["Si", 0.6667, 0.8333, 0.227], ["Si", 0.5, 1.0, 0.227], ["Si", 0.6667, 0.3333, 0.227], ["Si", 0.8333, 0.6667, 0.227], ["Si", 0.8333, 0.1667, 0.227], ["C", 0.1667, 0.6667, 0.2412], ["C", 0.3333, 0.0, 0.2412], ["C", 0.1667, 0.1667, 0.2412], ["C", 0.3333, 0.5, 0.2412], ["C", 0.5, 0.8333, 0.2412], ["C", 0.5, 0.3333, 0.2412], ["C", 0.6667, 0.6667, 0.2412], ["C", 0.8333, 0.0, 0.2412], ["C", 0.6667, 0.1667, 0.2412], ["C", 0.8333, 0.5, 0.2412], ["C", 0.0, 0.8333, 0.2412], ["C", 0.0, 0.3333, 0.2412], ["H", 0.1667, 0.6667, 0.2653], ["H", 0.3333, 0.0, 0.2653], ["H", 0.1667, 0.1667, 0.2653], ["H", 0.3333, 0.5, 0.2653], ["H", 0.5, 0.8333, 0.2653], ["H", 0.5, 0.3333, 0.2653], ["H", 0.6667, 0.6667, 0.2653], ["H", 0.8333, 0.0, 0.2653], ["H", 0.6667, 0.1667, 0.2653], ["H", 0.8333, 0.5, 0.2653], ["H", 0.0, 0.8333, 0.2653], ["H", 0.0, 0.3333, 0.2653], ["O", 0.9869, 0.9798, 0.9626], ["O", 0.9315, 0.8429, 0.7283], ["Zr", 0.0351, 0.2814, 0.8708], ["O", 0.0289, 0.0763, 0.7839], ["N", 0.95, 0.3677, 0.791], ["O", 0.1558, 0.2004, 0.8589], ["Zr", 0.4067, 0.6486, 0.7476], ["O", 0.1706, 0.4726, 0.8991], ["Zr", 0.8463, 0.3516, 0.933], ["O", 0.1619, 0.3486, 0.6571], ["O", 0.4856, 0.0644, 0.7219], ["O", 0.5076, 0.0173, 0.9005], ["N", 0.5999, 0.535, 0.8495], ["Zr", 0.3515, 0.9031, 0.6879], ["O", 0.5465, 0.034, 0.8299], ["O", 0.8484, 0.6775, 0.6579], ["O", 0.4924, 0.0027, 0.6549], ["O", 0.9352, 0.5119, 0.9015], ["N", 0.6939, 0.2216, 0.7632], ["N", 0.4782, 0.4839, 0.9594], ["N", 0.3411, 0.6802, 0.9582], ["O", 0.1583, 0.9132, 0.7824], ["O", 0.67, 0.3197, 0.9618], ["Zr", 0.8993, 0.4116, 0.7492], ["Zr", 0.7581, 0.5045, 0.873], ["O", 0.417, 0.8459, 0.7683], ["N", 0.7452, 0.4646, 0.7297], ["N", 0.6756, 0.8501, 0.9591], ["O", 0.7013, 0.9148, 0.9024], ["O", 0.5709, 0.6217, 0.7632], ["Zr", 0.4845, 0.1598, 0.9351], ["O", 0.514, 0.8124, 0.7168], ["O", 0.7212, 0.0032, 0.7858], ["Zr", 0.1273, 0.6279, 0.8765], ["O", 0.315, 0.1757, 0.7656], ["O", 0.3402, 0.1623, 0.9627], ["O", 0.3308, 0.0956, 0.8396], ["O", 0.9861, 0.0028, 0.6552], ["N", 0.1743, 0.8568, 0.6589], ["Zr", 0.6689, 0.4802, 0.6851], ["Zr", 0.1161, 0.0372, 0.744], ["O", 0.1299, 0.8195, 0.8935], ["O", 0.0809, 0.4574, 0.8461], ["O", 0.1554, 0.8376, 0.9622], ["Zr", 0.7737, 0.6586, 0.7478], ["O", 0.8834, 0.1392, 0.8368], ["Zr", 0.5193, 0.1451, 0.8655], ["Zr", 0.5107, 0.5128, 0.8075], ["Zr", 0.1608, 0.4854, 0.803], ["O", 0.6737, 0.8425, 0.6532], ["Zr", 0.6224, 0.0135, 0.7441], ["O", 0.6727, 0.6573, 0.7072], ["O", 0.9853, 0.4822, 0.9629], ["O", 0.016, 0.513, 0.6548], ["Zr", 0.0169, 0.8682, 0.6818], ["O", 0.5702, 0.3893, 0.7868], ["N", 0.8439, 0.6682, 0.9609], ["N", 0.3437, 0.6868, 0.6585], ["O", 0.3248, 0.1806, 0.6545], ["Zr", 0.6592, 0.651, 0.9422], ["O", 0.7937, 0.0563, 0.7194], ["O", 0.9, 0.2162, 0.9068], ["O", 0.3379, 0.5135, 0.7091], ["O", 0.8373, 0.1722, 0.9625], ["O", 0.705, 0.3077, 0.844], ["Zr", 0.005, 0.7502, 0.8106], ["O", 0.0104, 0.9925, 0.9068], ["Zr", 0.5378, 0.2712, 0.7482], ["O", 0.9537, 0.6261, 0.8482], ["O", 0.1581, 0.3318, 0.9625], ["Zr", 0.3033, 0.4986, 0.9372], ["Zr", 0.5087, 0.8595, 0.9314], ["O", 0.6392, 0.8211, 0.8344], ["Zr", 0.7592, 0.2103, 0.8089], ["N", 0.7706, 0.6758, 0.8998], ["Zr", 0.9458, 0.1712, 0.6907], ["Zr", 0.1979, 0.7747, 0.7567], ["Zr", 0.6297, 0.7167, 0.8752], ["Zr", 0.5327, 0.6937, 0.6802], ["O", 0.2221, 0.7057, 0.7132], ["O", 0.1907, 0.7077, 0.8078], ["O", 0.8273, 0.7566, 0.7939], ["Zr", 0.2189, 0.1438, 0.8086], ["O", 0.3987, 0.6313, 0.8], ["O", 0.1949, 0.9206, 0.7196], ["O", 0.3569, 0.1449, 0.8968], ["O", 0.0345, 0.9364, 0.8341], ["O", 0.6768, 0.3498, 0.6544], ["Zr", 0.1665, 0.0231, 0.8764], ["Zr", 0.4343, 0.8203, 0.8212], ["O", 0.844, 0.1722, 0.6538], ["O", 0.9924, 0.3654, 0.7119], ["Zr", 0.8412, 0.9543, 0.812], ["O", 0.2816, 0.3614, 0.8076], ["N", 0.5019, 0.4999, 0.6584], ["Zr", 0.8594, 0.0279, 0.9326], ["O", 0.9716, 0.6372, 0.7657], ["N", 0.5034, 0.0067, 0.9604], ["O", 0.6515, 0.3131, 0.9024], ["O", 0.3393, 0.745, 0.8606], ["Zr", 0.3113, 0.3106, 0.6847], ["O", 0.4788, 0.329, 0.7086], ["Zr", 0.0051, 0.8139, 0.9333], ["O", 0.189, 0.5608, 0.7591], ["O", 0.4862, 0.648, 0.9095], ["N", 0.1219, 0.1479, 0.7067], ["Zr", 0.1668, 0.5374, 0.6842]]}, "structure_after_r2scan": {"lattice_angstrom": [[9.228, 5.328, 0.0], [-9.228, 5.328, 0.0], [0.0, 0.0, 44.367]], "sites_fractional": [["Si", 0.002, 0.5037, 0.6177], ["Si", 0.17, 0.8383, 0.6198], ["Si", 0.9972, 0.002, 0.6177], ["Si", 0.1652, 0.3369, 0.6183], ["Si", 0.3365, 0.6731, 0.6192], ["Si", 0.3334, 0.1689, 0.6175], ["Si", 0.5008, 0.4991, 0.6189], ["Si", 0.669, 0.8369, 0.6166], ["Si", 0.5007, 0.0024, 0.6181], ["Si", 0.6682, 0.3341, 0.6172], ["Si", 0.8362, 0.6688, 0.619], ["Si", 0.834, 0.1685, 0.6174], ["C", 0.169, 0.6713, 0.6044], ["C", 0.3341, 0.0027, 0.604], ["C", 0.1651, 0.1693, 0.6044], ["C", 0.334, 0.5025, 0.605], ["C", 0.5016, 0.8365, 0.6035], ["C", 0.5007, 0.3341, 0.6035], ["C", 0.6686, 0.6673, 0.6044], ["C", 0.8342, 0.0026, 0.603], ["C", 0.6674, 0.1677, 0.6038], ["C", 0.8353, 0.5031, 0.604], ["C", 0.0014, 0.836, 0.6049], ["C", 0.0006, 0.3363, 0.6037], ["Si", 0.1674, 0.668, 0.5615], ["Si", 0.3332, 0.0001, 0.5613], ["Si", 0.166, 0.1672, 0.5612], ["Si", 0.3333, 0.5005, 0.5616], ["Si", 0.4998, 0.8336, 0.5611], ["Si", 0.5, 0.3335, 0.5611], ["Si", 0.667, 0.6662, 0.5614], ["Si", 0.8335, 0.0004, 0.5607], ["Si", 0.6665, 0.1664, 0.5611], ["Si", 0.8338, 0.5009, 0.5612], ["Si", 0.0002, 0.8335, 0.5615], ["Si", 0.0003, 0.3339, 0.5611], ["C", 0.1667, 0.5, 0.5469], ["C", 0.3333, 0.8333, 0.5469], ["C", 0.1667, 1.0, 0.5469], ["C", 0.3333, 0.3333, 0.5469], ["C", 0.5, 0.6667, 0.5469], ["C", 0.5, 0.1667, 0.5469], ["C", 0.6667, 0.5, 0.5469], ["C", 0.8333, 0.8333, 0.5469], ["C", 0.6667, 1.0, 0.5469], ["C", 0.8333, 0.3333, 0.5469], ["C", 0.0, 0.6667, 0.5469], ["C", 0.0, 0.1667, 0.5469], ["Si", 0.1667, 0.5, 0.5042], ["Si", 0.3333, 0.8333, 0.5042], ["Si", 0.1667, 1.0, 0.5042], ["Si", 0.3333, 0.3333, 0.5042], ["Si", 0.5, 0.6667, 0.5042], ["Si", 0.5, 0.1667, 0.5042], ["Si", 0.6667, 0.5, 0.5042], ["Si", 0.8333, 0.8333, 0.5042], ["Si", 0.6667, 1.0, 0.5042], ["Si", 0.8333, 0.3333, 0.5042], ["Si", 0.0, 0.6667, 0.5042], ["Si", 0.0, 0.1667, 0.5042], ["C", 0.1667, 0.6667, 0.49], ["C", 0.3333, 0.0, 0.49], ["C", 0.1667, 0.1667, 0.49], ["C", 0.3333, 0.5, 0.49], ["C", 0.5, 0.8333, 0.49], ["C", 0.5, 0.3333, 0.49], ["C", 0.6667, 0.6667, 0.49], ["C", 0.8333, 0.0, 0.49], ["C", 0.6667, 0.1667, 0.49], ["C", 0.8333, 0.5, 0.49], ["C", 0.0, 0.8333, 0.49], ["C", 0.0, 0.3333, 0.49], ["Si", 0.1667, 0.6667, 0.4474], ["Si", 0.3333, 0.0, 0.4474], ["Si", 0.1667, 0.1667, 0.4474], ["Si", 0.3333, 0.5, 0.4474], ["Si", 0.5, 0.8333, 0.4474], ["Si", 0.5, 0.3333, 0.4474], ["Si", 0.6667, 0.6667, 0.4474], ["Si", 0.8333, 0.0, 0.4474], ["Si", 0.6667, 0.1667, 0.4474], ["Si", 0.8333, 0.5, 0.4474], ["Si", 0.0, 0.8333, 0.4474], ["Si", 0.0, 0.3333, 0.4474], ["C", 1.0, 0.5, 0.4334], ["C", 0.1667, 0.8333, 0.4334], ["C", 0.0, 0.0, 0.4334], ["C", 0.1667, 0.3333, 0.4334], ["C", 0.3333, 0.6667, 0.4334], ["C", 0.3333, 0.1667, 0.4334], ["C", 0.5, 0.5, 0.4334], ["C", 0.6667, 0.8333, 0.4334], ["C", 0.5, 1.0, 0.4334], ["C", 0.6667, 0.3333, 0.4334], ["C", 0.8333, 0.6667, 0.4334], ["C", 0.8333, 0.1667, 0.4334], ["Si", 1.0, 0.5, 0.3907], ["Si", 0.1667, 0.8333, 0.3907], ["Si", 0.0, 0.0, 0.3907], ["Si", 0.1667, 0.3333, 0.3907], ["Si", 0.3333, 0.6667, 0.3907], ["Si", 0.3333, 0.1667, 0.3907], ["Si", 0.5, 0.5, 0.3907], ["Si", 0.6667, 0.8333, 0.3907], ["Si", 0.5, 1.0, 0.3907], ["Si", 0.6667, 0.3333, 0.3907], ["Si", 0.8333, 0.6667, 0.3907], ["Si", 0.8333, 0.1667, 0.3907], ["C", 0.1667, 0.6667, 0.3765], ["C", 0.3333, 0.0, 0.3765], ["C", 0.1667, 0.1667, 0.3765], ["C", 0.3333, 0.5, 0.3765], ["C", 0.5, 0.8333, 0.3765], ["C", 0.5, 0.3333, 0.3765], ["C", 0.6667, 0.6667, 0.3765], ["C", 0.8333, 0.0, 0.3765], ["C", 0.6667, 0.1667, 0.3765], ["C", 0.8333, 0.5, 0.3765], ["C", 0.0, 0.8333, 0.3765], ["C", 0.0, 0.3333, 0.3765], ["H", 0.1667, 0.6667, 0.3523], ["H", 0.3333, 0.0, 0.3523], ["H", 0.1667, 0.1667, 0.3523], ["H", 0.3333, 0.5, 0.3523], ["H", 0.5, 0.8333, 0.3523], ["H", 0.5, 0.3333, 0.3523], ["H", 0.6667, 0.6667, 0.3523], ["H", 0.8333, 0.0, 0.3523], ["H", 0.6667, 0.1667, 0.3523], ["H", 0.8333, 0.5, 0.3523], ["H", 0.0, 0.8333, 0.3523], ["H", 0.0, 0.3333, 0.3523], ["Si", 0.9977, 0.4955, 1.0], ["Si", 0.1657, 0.8319, 0.9999], ["Si", 0.9981, 0.994, 0.0002], ["Si", 0.1629, 0.329, 0.9998], ["Si", 0.3326, 0.6671, 0.9977], ["Si", 0.3322, 0.1625, 0.9997], ["Si", 0.4923, 0.4915, 0.9985], ["Si", 0.6662, 0.8342, 0.9988], ["Si", 0.4988, 0.9975, 0.9992], ["Si", 0.6657, 0.3288, 0.9998], ["Si", 0.8354, 0.6642, 0.9998], ["Si", 0.8328, 0.1647, 0.0005], ["C", 0.1651, 0.6642, 0.0128], ["C", 0.3323, 0.997, 0.014], ["C", 0.1651, 0.163, 0.0133], ["C", 0.33, 0.498, 0.0134], ["C", 0.499, 0.8314, 0.0134], ["C", 0.4993, 0.3298, 0.0136], ["C", 0.6644, 0.6635, 0.0123], ["C", 0.8333, 0.9985, 0.0138], ["C", 0.666, 0.1639, 0.014], ["C", 0.8316, 0.4962, 0.0138], ["C", 0.9997, 0.8306, 0.0147], ["C", 0.9984, 0.3305, 0.0144], ["Si", 0.1666, 0.6662, 0.0561], ["Si", 0.3332, 0.9993, 0.0565], ["Si", 0.1664, 0.1659, 0.0564], ["Si", 0.3328, 0.5001, 0.0562], ["Si", 0.4996, 0.8327, 0.0562], ["Si", 0.5001, 0.3329, 0.0564], ["Si", 0.6658, 0.666, 0.0559], ["Si", 0.8331, 0.9996, 0.0566], ["Si", 0.6664, 0.1661, 0.0566], ["Si", 0.8328, 0.4992, 0.0566], ["Si", 0.0, 0.8329, 0.0569], ["Si", 0.9998, 0.3329, 0.0568], ["C", 0.1667, 0.5, 0.0708], ["C", 0.3333, 0.8333, 0.0708], ["C", 0.1667, 1.0, 0.0708], ["C", 0.3333, 0.3333, 0.0708], ["C", 0.5, 0.6667, 0.0708], ["C", 0.5, 0.1667, 0.0708], ["C", 0.6667, 0.5, 0.0708], ["C", 0.8333, 0.8333, 0.0708], ["C", 0.6667, 1.0, 0.0708], ["C", 0.8333, 0.3333, 0.0708], ["C", 0.0, 0.6667, 0.0708], ["C", 0.0, 0.1667, 0.0708], ["Si", 0.1667, 0.5, 0.1135], ["Si", 0.3333, 0.8333, 0.1135], ["Si", 0.1667, 1.0, 0.1135], ["Si", 0.3333, 0.3333, 0.1135], ["Si", 0.5, 0.6667, 0.1135], ["Si", 0.5, 0.1667, 0.1135], ["Si", 0.6667, 0.5, 0.1135], ["Si", 0.8333, 0.8333, 0.1135], ["Si", 0.6667, 1.0, 0.1135], ["Si", 0.8333, 0.3333, 0.1135], ["Si", 0.0, 0.6667, 0.1135], ["Si", 0.0, 0.1667, 0.1135], ["C", 0.1667, 0.6667, 0.1277], ["C", 0.3333, 0.0, 0.1277], ["C", 0.1667, 0.1667, 0.1277], ["C", 0.3333, 0.5, 0.1277], ["C", 0.5, 0.8333, 0.1277], ["C", 0.5, 0.3333, 0.1277], ["C", 0.6667, 0.6667, 0.1277], ["C", 0.8333, 0.0, 0.1277], ["C", 0.6667, 0.1667, 0.1277], ["C", 0.8333, 0.5, 0.1277], ["C", 0.0, 0.8333, 0.1277], ["C", 0.0, 0.3333, 0.1277], ["Si", 0.1667, 0.6667, 0.1703], ["Si", 0.3333, 0.0, 0.1703], ["Si", 0.1667, 0.1667, 0.1703], ["Si", 0.3333, 0.5, 0.1703], ["Si", 0.5, 0.8333, 0.1703], ["Si", 0.5, 0.3333, 0.1703], ["Si", 0.6667, 0.6667, 0.1703], ["Si", 0.8333, 0.0, 0.1703], ["Si", 0.6667, 0.1667, 0.1703], ["Si", 0.8333, 0.5, 0.1703], ["Si", 0.0, 0.8333, 0.1703], ["Si", 0.0, 0.3333, 0.1703], ["C", 1.0, 0.5, 0.1843], ["C", 0.1667, 0.8333, 0.1843], ["C", 0.0, 0.0, 0.1843], ["C", 0.1667, 0.3333, 0.1843], ["C", 0.3333, 0.6667, 0.1843], ["C", 0.3333, 0.1667, 0.1843], ["C", 0.5, 0.5, 0.1843], ["C", 0.6667, 0.8333, 0.1843], ["C", 0.5, 1.0, 0.1843], ["C", 0.6667, 0.3333, 0.1843], ["C", 0.8333, 0.6667, 0.1843], ["C", 0.8333, 0.1667, 0.1843], ["Si", 1.0, 0.5, 0.227], ["Si", 0.1667, 0.8333, 0.227], ["Si", 0.0, 0.0, 0.227], ["Si", 0.1667, 0.3333, 0.227], ["Si", 0.3333, 0.6667, 0.227], ["Si", 0.3333, 0.1667, 0.227], ["Si", 0.5, 0.5, 0.227], ["Si", 0.6667, 0.8333, 0.227], ["Si", 0.5, 1.0, 0.227], ["Si", 0.6667, 0.3333, 0.227], ["Si", 0.8333, 0.6667, 0.227], ["Si", 0.8333, 0.1667, 0.227], ["C", 0.1667, 0.6667, 0.2412], ["C", 0.3333, 0.0, 0.2412], ["C", 0.1667, 0.1667, 0.2412], ["C", 0.3333, 0.5, 0.2412], ["C", 0.5, 0.8333, 0.2412], ["C", 0.5, 0.3333, 0.2412], ["C", 0.6667, 0.6667, 0.2412], ["C", 0.8333, 0.0, 0.2412], ["C", 0.6667, 0.1667, 0.2412], ["C", 0.8333, 0.5, 0.2412], ["C", 0.0, 0.8333, 0.2412], ["C", 0.0, 0.3333, 0.2412], ["H", 0.1667, 0.6667, 0.2653], ["H", 0.3333, 0.0, 0.2653], ["H", 0.1667, 0.1667, 0.2653], ["H", 0.3333, 0.5, 0.2653], ["H", 0.5, 0.8333, 0.2653], ["H", 0.5, 0.3333, 0.2653], ["H", 0.6667, 0.6667, 0.2653], ["H", 0.8333, 0.0, 0.2653], ["H", 0.6667, 0.1667, 0.2653], ["H", 0.8333, 0.5, 0.2653], ["H", 0.0, 0.8333, 0.2653], ["H", 0.0, 0.3333, 0.2653], ["O", 0.9878, 0.9772, 0.9627], ["O", 0.9333, 0.8309, 0.7289], ["Zr", 0.0309, 0.2653, 0.8705], ["O", 0.0322, 0.0679, 0.7848], ["N", 0.9511, 0.3457, 0.7903], ["O", 0.1554, 0.1886, 0.8579], ["Zr", 0.3992, 0.6435, 0.7464], ["O", 0.1684, 0.4621, 0.899], ["Zr", 0.8451, 0.3424, 0.9337], ["O", 0.1606, 0.3414, 0.6572], ["O", 0.4898, 0.0617, 0.7214], ["O", 0.5034, 0.0033, 0.9005], ["N", 0.6002, 0.5232, 0.849], ["Zr", 0.3543, 0.8944, 0.6879], ["O", 0.5471, 0.0178, 0.8309], ["O", 0.8468, 0.6726, 0.6576], ["O", 0.4901, 0.9979, 0.6549], ["O", 0.9302, 0.4973, 0.9014], ["N", 0.6905, 0.2148, 0.7643], ["N", 0.4791, 0.4819, 0.9597], ["N", 0.3395, 0.6737, 0.9583], ["O", 0.1506, 0.8983, 0.7822], ["O", 0.6679, 0.315, 0.9617], ["Zr", 0.903, 0.4005, 0.7489], ["Zr", 0.7554, 0.49, 0.8726], ["O", 0.4102, 0.8385, 0.7677], ["N", 0.7537, 0.4554, 0.727], ["N", 0.6746, 0.845, 0.9591], ["O", 0.7019, 0.9029, 0.9023], ["O", 0.5811, 0.6569, 0.7622], ["Zr", 0.4802, 0.1517, 0.9351], ["O", 0.5062, 0.8089, 0.7152], ["O", 0.7228, 0.9963, 0.7855], ["Zr", 0.1224, 0.6125, 0.8766], ["O", 0.3233, 0.1686, 0.767], ["O", 0.3413, 0.16, 0.9629], ["O", 0.3265, 0.0787, 0.8392], ["O", 0.9849, 0.9963, 0.6556], ["N", 0.1735, 0.8493, 0.6594], ["Zr", 0.673, 0.4738, 0.6843], ["Zr", 0.1175, 0.0266, 0.7445], ["O", 0.1252, 0.8054, 0.8939], ["O", 0.0774, 0.4411, 0.8459], ["O", 0.1588, 0.8359, 0.9627], ["Zr", 0.7636, 0.6408, 0.748], ["O", 0.8779, 0.1209, 0.8376], ["Zr", 0.5155, 0.1301, 0.8655], ["Zr", 0.532, 0.5392, 0.8067], ["Zr", 0.1603, 0.4703, 0.8031], ["O", 0.6712, 0.836, 0.6534], ["Zr", 0.6204, 0.0053, 0.7439], ["O", 0.6702, 0.6468, 0.7073], ["O", 0.983, 0.4777, 0.963], ["O", 0.0137, 0.5079, 0.6546], ["Zr", 0.016, 0.8599, 0.6822], ["O", 0.5957, 0.4345, 0.7784], ["N", 0.8437, 0.6674, 0.961], ["N", 0.3429, 0.6812, 0.6586], ["O", 0.3245, 0.1761, 0.6543], ["Zr", 0.6589, 0.6453, 0.9419], ["O", 0.7912, 0.0477, 0.719], ["O", 0.9003, 0.2065, 0.9072], ["O", 0.3376, 0.5063, 0.7086], ["O", 0.8364, 0.1665, 0.9627], ["O", 0.6987, 0.2939, 0.8431], ["Zr", 0.9998, 0.7365, 0.8107], ["O", 0.0089, 0.9828, 0.9068], ["Zr", 0.5396, 0.2675, 0.7473], ["O", 0.9508, 0.6106, 0.8481], ["O", 0.158, 0.3291, 0.9629], ["Zr", 0.3018, 0.4923, 0.9372], ["Zr", 0.5069, 0.8523, 0.9315], ["O", 0.6312, 0.7922, 0.8317], ["Zr", 0.7576, 0.1966, 0.8088], ["N", 0.7649, 0.6604, 0.8994], ["Zr", 0.9439, 0.1596, 0.6902], ["Zr", 0.1893, 0.7611, 0.7565], ["Zr", 0.6268, 0.7034, 0.875], ["Zr", 0.5325, 0.6857, 0.6799], ["O", 0.2175, 0.6915, 0.7135], ["O", 0.1863, 0.6955, 0.8077], ["O", 0.8188, 0.7391, 0.7949], ["Zr", 0.2231, 0.1429, 0.8092], ["O", 0.3913, 0.6219, 0.7992], ["O", 0.1969, 0.9108, 0.7202], ["O", 0.3512, 0.1275, 0.8966], ["O", 0.0266, 0.9184, 0.8349], ["O", 0.6754, 0.3425, 0.6538], ["Zr", 0.1601, 0.0065, 0.8756], ["Zr", 0.4222, 0.8073, 0.8204], ["O", 0.8422, 0.167, 0.654], ["O", 0.9945, 0.3547, 0.7115], ["Zr", 0.839, 0.9413, 0.8114], ["O", 0.2943, 0.3603, 0.807], ["N", 0.5007, 0.4942, 0.6582], ["Zr", 0.8591, 0.0207, 0.9327], ["O", 0.9647, 0.6199, 0.7664], ["N", 0.502, 0.0005, 0.9603], ["O", 0.6477, 0.2985, 0.902], ["O", 0.3327, 0.7314, 0.8599], ["Zr", 0.3125, 0.3042, 0.6845], ["O", 0.4804, 0.3232, 0.708], ["Zr", 0.0087, 0.8091, 0.9342], ["O", 0.1806, 0.5479, 0.7594], ["O", 0.4832, 0.6383, 0.9093], ["N", 0.1231, 0.139, 0.7073], ["Zr", 0.1635, 0.5285, 0.6833]]}, "definitions": "The barrier for holes is the channel's valence edge less the insulator's, and that for electrons is the insulator's conduction edge less the channel's. By our own rule, the glass's valence edge passes over one filled level for every 20 anions, which in oxides usually puts it 0.2 to 0.7 eV under the highest, and with nitrogen can put it further. Its conduction edge passes over up to as many empty levels that are spread over fewer than ten atoms.", "run_times": ["r²SCAN and HSE06 on the channel's crystal (8 atoms): 8 s on 16 vCPUs (Intel Xeon).", "melt, quench and vibrations of the glass with PET-MAD, 6 runs (101 atoms): 2,112 to 2,162 s each on 4 vCPUs (AMD EPYC).", "r²SCAN relaxation of the glass in the DFT code, 6 runs (101 atoms): 88 to 740 s each on 16 vCPUs (AMD EPYC).", "levels of the glass in the DFT code, once with HSE06 and twice with dielectric-dependent PBE0, 6 runs (101 atoms): 194 to 850 s each on 16 vCPUs (AMD EPYC, Intel Xeon).", "melt and quench of the insulator on the channel with PET-MAD, 10 runs (275 atoms): 688 to 2,676 s each on 16 vCPUs (AMD EPYC, Intel Xeon).", "r²SCAN relaxation of the stack in the DFT code, 10 runs (371 atoms): 179 to 554 s each on 16 vCPUs (AMD EPYC, Intel Xeon)."]}